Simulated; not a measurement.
{"formula": "Ca8PtZn2", "space_group": "C2/m", "property": "relaxed structure and formation energy", "method": {"name": "r²SCAN", "program": "dft", "known_error": "On alloys and other crystals with few anions or none in our tests, it missed measured formation enthalpies by 0.05 eV per atom and volumes by 1.5% on average. Its competing phases and elements may have used any of our builds. Put on one zero, their energies agreed within 0.13 meV per atom in nine of ten, but about one magnetic run in fifty ended in another state."}, "notes": ["A learned potential took the relaxation's first steps, and DFT finished it. No distortion of lower symmetry was looked for, except any that an order of spins or orbitals brings, so the crystal may be unstable against one.", "The values with spin–orbit coupling rest on a further run, with no atom moved. All the others leave it out.", "The hull is built from a list of measured and predicted phases of these elements, in the same method. Most of those were relaxed by a learned potential and then loosely by DFT, which in a few left the potential's cell as it was.", "In our tests the cohesive energies of 22 transition metals missed by 0.4 eV per atom on average, and a compound carries its elements' errors in proportion.", "The states at the Fermi level are averaged over about 0.1 eV.", "A label such as Ca1 counts that element's sites, in the structure's order.", "The formation energy is relative to fcc Ca, fcc Pt and hcp Zn.", "Our list of phases has no other structure of this formula, so none was compared."], "structure": {"cell": {"a": 18.74, "b": 5.299, "c": 7.088, "beta": 106.62}, "sites": [["Ca", "4i", 0.0904, 0, 0.4205], ["Ca", "4i", 0.1563, 0, 0.9643], ["Ca", "4i", 0.2891, 0, 0.687], ["Ca", "4i", 0.4692, 0, 0.1988], ["Pt", "2a", 0, 0, 0], ["Zn", "4i", 0.3132, 0, 0.2752]], "relaxed_in": "r²SCAN", "before_relaxation": {"source": "a calculated one from the Alexandria database", "space_group": "C2/m", "cell": {"a": 18.81, "b": 5.297, "c": 7.123, "beta": 106.81}, "sites": [["Ca", "4i", 0.0908, 0, 0.4237], ["Ca", "4i", 0.1556, 0, 0.9649], ["Ca", "4i", 0.2898, 0, 0.6876], ["Ca", "4i", 0.4709, 0, 0.2014], ["Pt", "2a", 0, 0, 0], ["Zn", "4i", 0.3143, 0, 0.2762]]}}, "values": {"formation_energy_eV_per_atom": -0.274, "energy_above_hull_meV_per_atom": 55, "cohesive_energy_eV_per_atom": 2.57, "band_gap_eV": 0.0, "states_at_fermi_level_per_eV_per_atom": 1.05, "unenhanced_sommerfeld_coefficient_mJ_per_K2_per_mol_of_atoms": 2.47, "density_g_per_cm3": 3.18, "volume_Å3_per_atom": 30.66, "magnetic_order": "none", "formation_energy_with_spin_orbit_eV_per_atom": -0.267, "band_gap_with_spin_orbit_eV": 0.0, "states_at_fermi_level_with_spin_orbit_per_eV_per_atom": 1.04, "dimensions_of_bonding": 3, "is_polar": false, "nearest_neighbours_Å": {"Ca–Pt": 2.98, "Ca–Zn": 3.08}, "neighbours": {"Ca1": "1 Pt at 2.98 Å, 8 Ca at 3.55 to 3.86 Å and 2 Zn at 3.56 Å", "Ca2": "1 Pt at 3.01 Å, 3 Zn (1 at 3.13 and 2 at 3.28 Å) and 7 Ca at 3.51 to 3.78 Å", "Ca3": "3 Zn (1 at 3.08 and 2 at 3.33 Å) and 8 Ca at 3.57 to 3.74 Å", "Ca4": "1 Zn at 3.12 Å, 2 Pt at 3.13 Å and 5 Ca (1 at 3.34, 2 at 3.51 and 2 at 3.55 Å)", "Pt": "8 Ca (2 at 2.98, 2 at 3.01 and 4 at 3.13 Å) [cube]", "Zn": "9 Ca at 3.08 to 3.56 Å"}, "lowest_mixture_of_other_formulas": [{"formula": "Ca2Zn", "space_group": "I4/mmm", "share_of_atoms": 0.545, "formation_energy_eV_per_atom": -0.171, "structure_is_by_analogy": true}, {"formula": "Ca5Pt", "space_group": "Pnma", "share_of_atoms": 0.327, "formation_energy_eV_per_atom": -0.432, "structure_is_by_analogy": true}, {"formula": "Ca5Pt2", "space_group": "C2/c", "share_of_atoms": 0.127, "formation_energy_eV_per_atom": -0.738, "structure_is_from": "the Materials Project"}], "energy_above_that_mixture_meV_per_atom": 55}, "notes_on_the_results": {"notes": ["No moments survive from a start with parallel spins. The first, coarse run had moments, which died in the relaxation."]}, "run_times": {"relaxation_and_ground_state": ["The learned potential PET-MAD, first guess at the structure, which DFT may not use (11 atoms): 10 s on 4 vCPUs (Intel Xeon).", "r²SCAN single point, 2 runs (11 atoms): 15 s (120 k-points, light settings) and 30 s (36 k-points, spin-polarised) on 4 vCPUs (AMD EPYC).", "r²SCAN single point, 2 runs (11 atoms): 14 s (288 k-points) and 16 s (120 k-points, spin-polarised, light settings) on 16 vCPUs (AMD EPYC).", "r²SCAN relaxation, 2 runs (11 atoms, 144 k-points, spin-polarised, 5 steps): 48 to 50 s each on 16 vCPUs (AMD EPYC).", "r²SCAN single point with band energies (11 atoms, 144 k-points, bands at 180 k-points): 19 s on 16 vCPUs (AMD EPYC).", "r²SCAN single point with density of states (11 atoms, 72 k-points, 576-point k-mesh for the density of states): 13 s on 16 vCPUs (AMD EPYC).", "r²SCAN+SOC single point with density of states (11 atoms, 72 k-points, 576-point k-mesh for the density of states): 53 s on 16 vCPUs (AMD EPYC).", "Together these used 60 vCPU-minutes."]}}